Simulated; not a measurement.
{"formula": "Ba(IO3)2·H2O", "space_group": "C2/c", "property": "relaxed structure and ground state", "method": {"name": "r²SCAN+D4", "program": "dft", "in_general": "The crystal is relaxed with density functional theory in a plane-wave PAW code, using r²SCAN+D4, with spin. That is r²SCAN, a meta-GGA functional, with the D4 correction for dispersion forces. DFT starts from a learned potential's guess (PET-MAD or PET-OMat) where that lies near the starting structure, and from the starting structure too where the guess goes far. A few collinear magnetic orders are tried wherever a moment survives, and the relaxation keeps the starting symmetry unless such an order lowers it. All this is at 0 K, for perfectly ordered crystals, without zero-point energy, spin–orbit coupling or a Hubbard U. D4 adds an attraction between pairs of atoms, whose strength goes by their elements, their numbers of neighbours and their estimated charges, and a term for triples. For many elements the pairs' strength can change abruptly with the number of neighbours, which put steps of up to 40 meV per atom in the energies of their measured crystals as we scaled the cells. Such steps turned up with Be, Na, Mg, K, Ca, Cr, Mn, Fe, Co, Ni, Rb, Sr, Tc, Ru, Pd, In, Sn, Cs, Ba, Eu, Re, Os, Tl and Pb, though seldom with some of them. Smaller ones, of up to about 7 meV per atom, also turned up with some of the other elements, most often Mo and W."}, "notes": ["The dispersion term of r²SCAN+D4 can change abruptly with an atom's number of neighbours. As we scaled measured crystals' cells, this put steps of up to 10 meV per atom in the energies of some with Ba. We didn't check this crystal or its elements' references for such a step. One could make its cell and energy wrong."], "values": {"volume_Å3_per_atom": 14.71, "density_g_per_cm3": 4.75, "formation_energy_eV_per_atom": -1.152, "band_gap_eV": 4.22, "least_direct_gap_eV": 4.28, "magnetic_order": "none"}, "structure": {"cell": {"a": 13.136, "b": 7.947, "c": 9.001, "beta": 131.29}, "sites": [["Ba", "4e", 0, 0.1384, 0.25], ["H", "8f", 0.0333, 0.2683, 0.8632], ["I", "8f", 0.1863, 0.4629, 0.6959], ["O", "4e", 0, 0.8013, 0.25], ["O", "8f", 0.0865, 0.3438, 0.0926], ["O", "8f", 0.146, 0.0503, 0.6339], ["O", "8f", 0.185, 0.4082, 0.4995]], "relaxed_in": "r²SCAN+D4", "starting_structure": "a measured one from the Crystallography Open Database", "before_relaxation": {"space_group": "C2/c", "cell": {"a": 13.169, "b": 7.987, "c": 9.048, "beta": 131.23}, "sites": [["Ba", "4e", 0, 0.1412, 0.25], ["H", "8f", 0.0321, 0.26, 0.8604], ["I", "8f", 0.1882, 0.4663, 0.6974], ["O", "4e", 0, 0.8015, 0.25], ["O", "8f", 0.0892, 0.343, 0.0969], ["O", "8f", 0.145, 0.0503, 0.6326], ["O", "8f", 0.1864, 0.4098, 0.5028]]}}, "measured": ["Measured at an unlisted temperature: a = 13.169 Å, b = 7.987 Å, c = 9.048 Å and β = 131.23° (Kellersohn et al., Acta Crystallographica B, 1992; COD 2100756). The relaxed volume is 1.4% smaller. In the measured cell, the relaxed fractional coordinates put every atom within 0.07 Å of its measured place."], "notes_on_the_results": {"notes": ["Relaxed Ba(IO₃)₂·H₂O: space group C2/c, 24 atoms in the primitive cell, 14.71 Å³ per atom, 4.75 g/cm³", "Neighbours: Ba has 11 O at 2.68 to 3.17 Å. H has 1 O at 0.97 Å, and faces 1 O at 1.79 Å (O–H···O 164°). I has 3 O (1 at 1.80, 1 at 1.81 and 1 at 1.83 Å) [IO₃ trigonal pyramid]. O1 has 2 H at 0.97 Å (111° apart) and 1 Ba at 2.68 Å. O2 has 1 H at 1.79 Å on another atom, 1 I at 1.83 Å and 1 Ba at 2.84 Å. O3 has 1 I at 1.80 Å and 2 Ba at 2.71 and 3.11 Å. O4 has 1 I at 1.81 Å and 2 Ba at 2.89 and 3.17 Å.", "Formation energy: −1.152 eV per atom, from bcc Ba (space group Im-3m), H₂ molecules, solid I₂ (space group Cmce) and O₂ molecules.", "Magnetism: no moments survive from a start with parallel spins.", "Band gap (r²SCAN+D4): 4.22 eV, indirect, from a point near k = (0, 0.43, 0) to the zone-boundary point k = (0.5, 0.5, 0). The least direct gap is 4.28 eV, at a point near k = (0.42, 0.46, 0). Here k is in the reciprocal axes of the conventional cell."]}, "run_times": {"this_calculation": ["r²SCAN+D4 single point (24 atoms, 3×3×3 k-mesh, spin-polarised): 12 s on 4 vCPUs (AMD EPYC).", "r²SCAN+D4 single point (24 atoms, 108 k-points): 8 s on 16 vCPUs (AMD EPYC).", "r²SCAN+D4 relaxation (24 atoms, 3×3×3 k-mesh, 7 steps): 8 s on 16 vCPUs (Intel Xeon).", "r²SCAN+D4 single point with band energies (24 atoms, 3×3×3 k-mesh, bands at 70 k-points): 6 s on 16 vCPUs (AMD EPYC).", "r²SCAN+D4 single point with band energies, 2 runs (24 atoms, 3×3×3 k-mesh): 8 s (bands at 16 k-points) and 9 s (bands at 15 k-points) on 4 vCPUs (AMD EPYC).", "Together these used 7.8 vCPU-minutes."]}}